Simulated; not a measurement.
{"formula": "C8H20N22O6", "space_group": "P-1", "property": "Bader charges", "method": {"name": "r²SCAN+rVV10, with Bader's analysis of the density", "program": "our DFT code", "known_error": "In our tests on over 100 crystals, our DFT code's and VASP's mean charges of an element differed by 0.01 e in the median, and by about 0.3 e at most, in perchlorates, where our DFT code's match a calculation with all the electrons."}, "notes": ["Sites are numbered by element in the order of the structure's list, and are given only where an element's atoms differ by 0.05 e or more.", "A Bader charge is not an oxidation state: in a salt it's usually smaller, and in an alloy it also counts how the atoms share the space.", "Our own script averages the atoms' charges, and gives any maximum of the density on a bond between two like atoms of a non-metal or metalloid to those atoms.", "The remaining notes are on the crystal's structure and ground state.", "In a crystal of molecules, the gap in r²SCAN+rVV10 was typically 35 to 45% narrower than by G₀W₀ in our tests."], "values": {"mean_charges_e": {"C": 1.18, "H": 0.4, "O": -0.81, "N": -0.57}, "charges_of_unlike_sites_e": {"C1": 1.73, "C2": 1.13, "C3": 0.33, "C4": 1.52, "H1": 0.08, "H2": 0.51, "H3": 0.09, "H4": 0.53, "H5": 0.08, "H6": 0.57, "H7": 0.44, "H8": 0.47, "H9": 0.63, "H10": 0.62, "O1": -0.58, "O2": -0.59, "O3": -1.26, "N1": -1.33, "N2": -0.92, "N3": -0.9, "N4": -0.62, "N5": -0.7, "N6": -0.86, "N7": 0.61, "N8": -0.08, "N9": -0.71, "N10": -0.1, "N11": -0.69}, "mean_basin_volumes_Å3": {"C": 6.3, "H": 3.4, "O": 15.4, "N": 12.5}}, "structure": {"cell": {"a": 6.355, "b": 7.823, "c": 10.07, "alpha": 87.91, "beta": 77.72, "gamma": 84.05}, "sites": [["C", "2i", 0.0189, 0.159, 0.117], ["C", "2i", 0.025, 0.5817, 0.9699], ["C", "2i", 0.1676, 0.8008, 0.529], ["C", "2i", 0.2583, 0.4849, 0.4797], ["H", "2i", -0.0017, 0.7982, 0.5798], ["H", "2i", 0.0108, 0.9164, 0.1936], ["H", "2i", 0.19, 0.9149, 0.4648], ["H", "2i", 0.2594, 0.0067, 0.1767], ["H", "2i", 0.2685, 0.7975, 0.6038], ["H", "2i", 0.3238, 0.8568, 0.835], ["H", "2i", 0.3987, 0.3007, 0.9263], ["H", "2i", 0.3996, 0.3793, 0.0776], ["H", "2i", 0.4078, 0.1718, 0.3249], ["H", "2i", 0.4659, 0.0126, 0.6639], ["O", "2i", 0.1917, 0.2503, 0.7755], ["O", "2i", 0.3282, 0.1686, 0.5678], ["O", "2i", 0.471, 0.0663, 0.2741], ["N", "2i", 0.1064, 0.0122, 0.159], ["N", "2i", 0.1284, 0.2928, 0.0606], ["N", "2i", 0.1895, 0.7933, 0.8823], ["N", "2i", 0.211, 0.4473, 0.6151], ["N", "2i", 0.2184, 0.6322, 0.9359], ["N", "2i", 0.2351, 0.6529, 0.4428], ["N", "2i", 0.2452, 0.2859, 0.6512], ["N", "2i", 0.278, 0.6656, 0.3067], ["N", "2i", 0.3172, 0.3948, 0.365], ["N", "2i", 0.3263, 0.5111, 0.2623], ["N", "2i", 0.3532, 0.2821, 0.0287]], "relaxed_in": "r²SCAN+rVV10", "starting_structure": "a measured one from the Crystallography Open Database"}, "ground_state": {"method": "r²SCAN+rVV10", "program": "our DFT code", "energy_above_hull_meV_per_atom": 346, "magnetic_order": "none"}, "run_times": {"this_property": ["Our DFT code, r²SCAN+rVV10 single point with Bader charges (56 atoms, 90 k-points): 59 s on 16 vCPUs (Intel Xeon)."]}}